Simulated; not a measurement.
{"step": "AlH(Me-amd)* → AlH* + Me-amd*", "abbreviations": {"Me-amd": "N,N'-dimethylacetamidinate, C4H9N2"}, "face": "Ni₂Al₃(10-11)", "about": "Part of a network of reactions for the thermal atomic layer deposition of Ni2Al3 on itself. The slab was cut from the crystal at rev-vdW-DF2's lattice (a = 4.023, c = 4.895 Å), and is 8.5 Å thick, with its lowest 56% of atoms held and Al outermost. In rev-vdW-DF2 it had the lowest surface energy of 27 endings of 9 low-index faces that aren't polar, each in its smallest cell, at chemical potentials midway between those of the film's equilibria with its two neighbouring solids. In rev-vdW-DF2's tests of this slab with Cl, CO and an adatom, a finer k-mesh than the energies' moved an energy of adsorption by up to 0.01 eV (0.9%), a wider cell (where the site was the same) by 0.01 eV (0.9%), and more held layers by 0.04 eV (2.9%), where the percentages are of those energies' mean size.", "method": "Plane-wave PAW DFT in our DFT code. rev-vdW-DF2 made the structures and vibrations, from starts that learned potentials proposed, and r²SCAN+rVV10, optB88-vdW and RPBE are single points on those structures. optB88-vdW is close kin to rev-vdW-DF2, so their agreement shows little, and RPBE has no dispersion, so it binds large fragments too weakly. A star marks what is adsorbed. Each fragment is alone in its cell on a clean face, where a film that grows is crowded and rough. Energies are electronic, with no zero-point energy unless they say so. The slab is Al60Ni30, with its lowest 50 atoms held, in a cell of 1.21 nm² by 27.5 Å, with a dipole correction. Its k-mesh is 2×2 shifted for structures and 3×3 for energies, which are extrapolated from a Gaussian smearing of 0.2 eV. Each energy had a search for lower electronic states. rev-vdW-DF2's also tested for a magnet, and the other methods have spin only where it found one. Wavenumbers are with the slab held still, so by the reduced mass the stretch of a bond to one of its atoms is too low, by up to about half where that atom is much the lighter. Reactants and products are each at their lowest found, and apart, from runs that aren't among those timed here. Atoms count as bonded within 1.22 times the sum of their covalent radii plus 0.1 Å, and hollows of different stacking aren't told apart.", "search": "The learned potential PET-MAD began 32 scans, and refined the lowest, which it also tried at 24 other places. Another learned potential climbed from 32 copies of the lowest tops. DFT tried 4 of the lowest paths, and a lower one may exist. Moves between sites and conformers are taken to be faster than the step. One calculator jumped between all these structures, which is the likely cause of any warning on its trajectory's energy.", "known_errors": ["Against 15 barriers of small molecules on Ru, Rh, Ir and NiAl, derived from measurements (three are those of functionals that match molecular beams, one of them RPBE), the mean absolute error was 0.41 eV (46% of the mean size) in rev-vdW-DF2, 0.50 (55%) in r²SCAN+rVV10, 0.35 (39%) in optB88-vdW and 0.16 (18%) in RPBE. On average rev-vdW-DF2 put the 7 from the gas 0.56 eV (77%) too low, the 5 splittings on the surface 0.29 eV (31%) too low and the 3 recombinations 0.28 eV (22%) too high. In rev-vdW-DF2, 29 differences between them of over 0.2 eV (0.87 on average) were 58% off, and 86% had the right sign. So rev-vdW-DF2 missed our pass mark (0.2 eV and 25%, with differences under 50% off and 85% right in sign). RPBE met it. Trends between faces are barely tested. No measured case had a halogen, a precursor or a large ligand, or was on Mo or a silicide.", "In all 26 whole reactions that were checked against tabulated enthalpies (of metal halides, carbonyls and RuO₄), all four methods put the way from the gaseous precursor to the film too far uphill, by a mean 1.6 to 1.9 eV a molecule (47% to 57% of the mean size). Their spread doesn't show this error, and how it's shared among the steps is unknown.", "A random 162 steps were searched again on PET-MAD alone, about three times as hard and from another seed. In rev-vdW-DF2 its top was over 0.1 eV lower (about 14% of a typical barrier) in 24, and that much higher in 11. Only 10 of the lower ones were converged saddles that lead to the products, and those were at most 0.5 eV lower.", "As a test of the program alone, VASP made r²SCAN+rVV10 single points on the same structures for 1099 steps of smaller fragments without spin. Its barriers differed from our DFT code's by a mean 0.004 eV (0.6% of their mean size), and by at most 0.03."], "outcome": "The top is a saddle that was converged on DFT's forces, with a negative curvature along its mode. DFT relaxations from its two sides gave the structures before and after it. Those could stop at 0.05 eV/Å, so either may be a shelf and no true minimum.", "top_above_the_reactants_eV": {"rev-vdW-DF2": 0.74, "r²SCAN+rVV10": 0.8, "optB88-vdW": 0.78, "RPBE": 0.51, "range": "0.29 eV, 41% of their mean size (0.06 eV without RPBE)"}, "reaction_energy_eV": {"rev-vdW-DF2": -0.06, "r²SCAN+rVV10": -0.15, "optB88-vdW": -0.01, "RPBE": -0.52, "range": "0.51 eV, 276% of their mean size (0.14 eV without RPBE)", "signs": "too near zero to tell"}, "rates": {"about": "By transition-state theory, at kT/h over the highest in free energy of the top and the two sides, with no tunnelling, diffusion or count of equivalent paths. Where two fragments meet, a constant is per site, and is to be multiplied by both coverages. The adsorbate's atoms vibrate harmonically on a rigid slab, with imaginary modes and those under 50 cm⁻¹ raised to that, which understates the entropy of what is loosely bound.", "°C": [200, 300, 400], "forward": {"rev-vdW-DF2_zero_point_change_to_the_top_eV": 0.0, "rev-vdW-DF2_prefactor_over_the_top_at_300_°C_per_s": "8.5e+13", "log10_rate_constant_per_s": {"rev-vdW-DF2": [6.0, 7.4, 8.4], "r²SCAN+rVV10": [5.3, 6.9, 8.0], "optB88-vdW": [5.5, 7.0, 8.1], "RPBE": [8.4, 9.4, 10.2], "range": [3.1, 2.5, 2.2], "range_without_RPBE": [0.7, 0.5, 0.4]}}, "backward": {"rev-vdW-DF2_zero_point_change_to_the_top_eV": -0.01, "rev-vdW-DF2_prefactor_over_the_top_at_300_°C_per_s": "2.2e+12", "log10_rate_constant_per_s": {"rev-vdW-DF2": [3.9, 5.4, 6.4], "r²SCAN+rVV10": [2.3, 4.1, 5.3], "optB88-vdW": [4.0, 5.4, 6.5], "RPBE": [1.5, 3.4, 4.8], "range": [2.5, 2.0, 1.7], "range_without_RPBE": [1.7, 1.3, 1.2]}}}, "in_rev-vdW-DF2": {"apart": {"AlH(Me-amd)*": "Al to 3 Al; N to 1 Al (×2); C to 1 Al", "AlH*": "Al to 4 Al", "Me-amd*": "N to 1 Al (×2)"}, "along_the_path": {"before": {"eV_against_the_top_on_the_structures_mesh": -0.07, "parting_Al1–N6_Å": 2.14, "bonded": "Al to 2 Al; N to 1 Al (×2)"}, "top": {"eV_against_the_top_on_the_structures_mesh": 0.0, "parting_Al1–N6_Å": 2.63, "bonded": "Al to 2 Al; N to 1 Al (×2)"}, "after": {"eV_against_the_top_on_the_structures_mesh": -0.81, "parting_Al1–N6_Å": 4.23, "bonded": "Al to 4 Al; N to 1 Al (×2)"}}, "at_the_top": {"bonds_to_the_slab_Å": {"Al1–Al(s)": [2.5, 2.58], "N6–Al(s)": [2.0], "N12–Al(s)": [1.98]}, "own_bonds_Å": {"C2–N6": 1.47, "N6–C7": 1.36, "C7–C8": 1.51, "C7–N12": 1.33, "N12–C13": 1.47, "Al1–H17": 1.61}, "bader_charge_e": "not given, as its basins were doubtful", "work_function_eV": {"clean": 3.87, "with_it": 3.28}, "largest_move_of_a_slab_atom_Å": 0.4, "wavenumbers_cm-1": "106i 63 73 93 103 120 174 188 218 235 239 264 279 302 355 371 435 460 521 555 611 811 955 1001 1022 1077 1089 1104 1131 1138 1337 1355 1378 1403 1412 1431 1435 1437 1447 1464 1500 1751 2902 2909 2949 2966 2979 2988 3001 3033 3068", "structure_Å": "Al1 0.00 0.00 2.14; C2 -1.68 -2.65 2.97; H3 -2.47 -3.40 3.12; H4 -1.29 -2.32 3.95; H5 -0.86 -3.13 2.43; N6 -2.15 -1.51 2.16; C7 -2.97 -0.62 2.77; C8 -3.42 -0.86 4.19; H9 -2.66 -0.48 4.90; H10 -4.37 -0.36 4.40; H11 -3.55 -1.93 4.38; N12 -3.36 0.48 2.12; C13 -4.10 1.49 2.87; H14 -5.15 1.19 3.07; H15 -3.61 1.74 3.83; H16 -4.14 2.42 2.28; H17 0.06 0.03 3.76; Al(s) -0.38 1.51 0.09; Al(s) 0.55 -1.30 0.09; Al(s) -2.30 -1.95 0.21; Al(s) -3.01 0.83 0.20"}}, "run_times": ["a search for a fragment's poses with the learned potential PET-MAD (107 atoms): 653 s on 16 vCPUs (AMD EPYC).", "a search for a step's saddles with the learned potential PET-MAD (107 atoms): 1,944 s on 16 vCPUs (Intel Xeon).", "rev-vdW-DF2 search for a saddle and its ends in our DFT code, with the learned potential PET-MAD choosing the steps, 2 runs (107 atoms): 453 to 1,081 s each on 16 vCPUs (Intel Xeon).", "rev-vdW-DF2 relaxation of a slab in our DFT code (90 atoms): 31 s on 16 vCPUs (AMD EPYC).", "rev-vdW-DF2 single point on a slab in our DFT code, with a search for lower electronic states, 3 runs (90 to 107 atoms): 22 to 587 s each on 16 vCPUs (AMD EPYC, Intel Xeon).", "r²SCAN+rVV10 single point on a slab in our DFT code, with a search for lower electronic states, 2 runs (90 to 107 atoms): 161 to 209 s each on 16 vCPUs (AMD EPYC, Intel Xeon).", "optB88-vdW single point on a slab in our DFT code, with a search for lower electronic states, 2 runs (90 to 107 atoms): 58 to 123 s each on 16 vCPUs (AMD EPYC, Intel Xeon).", "RPBE single point on a slab in our DFT code, with a search for lower electronic states, 2 runs (90 to 107 atoms): 63 to 205 s each on 16 vCPUs (AMD EPYC, Intel Xeon).", "searches for saddles and their ends with a learned potential, and not DFT (107 atoms): 20 s on one shared H100.", "rev-vdW-DF2 force constants of an adsorbate by finite differences in our DFT code, 3 runs (107 atoms): 628 to 1,116 s each on 16 vCPUs (AMD EPYC, Intel Xeon)."]}